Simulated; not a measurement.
{"formula": "YPdSn", "space_group": "Pnma", "property": "vacancy", "of": {"defect": "Sn vacancy", "charge": 0}, "method": {"name": "r²SCAN supercell, relaxed in a fixed cell", "program": "dft", "known_error": "In 25 pure metals the vacancy's energy was 0.3 eV from the measured one on average and up to 1.1 eV off; no alloy or metallic compound was checked, and of magnetic compounds only two oxides, whose O vacancies were 0.3 and 0.9 eV too high."}, "notes": ["It is in a supercell of 48 atoms that repeats every 10.7 Å.", "In the compound the chemical potential of Sn is at most its element's, and wherever it is lower, the vacancy costs less by as much.", "The values leave out spin–orbit coupling."], "values": {"formation_energy_with_its_atom_put_in_its_element_eV": 2.81, "the_same_with_no_atom_moved_eV": 3.0, "element_as": "grey Sn (space group Fd-3m)", "change_of_net_moment_muB": 0.0}, "structure": {"cell": {"a": 7.228, "b": 4.617, "c": 7.933}, "sites": [["Y", "4c", 0.0087, 0.25, 0.2071], ["Pd", "4c", 0.2985, 0.25, 0.9167], ["Sn", "4c", 0.1959, 0.25, 0.5883]], "relaxed_in": "r²SCAN", "starting_structure": "a calculated one from the Materials Project"}, "ground_state": {"method": "r²SCAN", "program": "dft", "energy_above_hull_meV_per_atom": 0, "magnetic_order": "none"}, "notes_on_the_results": {"notes": ["Relaxing moves the nearest atoms: 4 Pd by between 0.11 Å inwards and 0.30 Å outwards; 2 Y by 0.21 Å inwards.", "A learned potential (PET-OMat) gave DFT its first guess, and found no other low minimum by pushing the atoms around this vacancy. From the undistorted crystal, DFT reached the same energy."]}, "run_times": {"this_property": ["The learned potential PET-OMat, relaxations of a supercell with a vacancy (47 atoms, 1 defect position): 30 s on 16 vCPUs (AMD EPYC).", "r²SCAN relaxation in a fixed cell, 3 runs (16 k-points): from 25 s (48 atoms, 4 steps) to 65 s (47 atoms, 5 steps) on 16 vCPUs (AMD EPYC), summing to 2.0 min.", "r²SCAN single point, 7 runs: from 14 s (12 atoms, 512 k-points) to 1.7 min (47 atoms, 16 k-points, spin-polarised) on 16 vCPUs, summing to 6.6 min.", "r²SCAN single point (12 atoms, 64 k-points): 18 s on 4 vCPUs (Intel Xeon).", "Together these used 2.4 vCPU-hours.", "Its runs, timed or not, include those on the perfect crystal, but not any shared ones behind its element's energy."]}}